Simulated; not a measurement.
{"formula": "Li3Mn2O5", "space_group": "P-1", "property": "relaxed structure and formation energy", "method": {"name": "r²SCAN+U (U = 1.7 eV on Mn)", "program": "dft", "known_error": "On oxides and halides with a U in our tests, it missed measured formation enthalpies by 0.03 eV per atom and volumes by 1% on average. Its competing phases and elements may have used any of our builds. Put on one zero, their energies agreed within 0.13 meV per atom in nine of ten, but about one magnetic run in fifty ended in another state."}, "notes": ["A learned potential took the relaxation's first steps, and DFT finished it. No distortion of lower symmetry was looked for, except any that an order of spins or orbitals brings, so the crystal may be unstable against one.", "The hull is built from a list of measured and predicted phases of these elements, in the same method. Most of those were relaxed by a learned potential and then loosely by DFT, which in a few left the potential's cell as it was.", "The energies of the metals with a U, and of O₂, F₂ and Cl₂, each have a shift that is fitted to measured formation enthalpies.", "A label such as Li1 counts that element's sites, in the structure's order.", "The formation energy is relative to bcc Li, Mn's fitted energy and O₂'s fitted energy.", "The relaxed crystal is itself among the listed phases, one from the Materials Project.", "Its gap is called direct or indirect in the zone of the magnetic cell, which is twice as large as the crystal's primitive cell and folds its bands.", "In our tests on oxides, the gap in r²SCAN with a U missed measured ones by 0.5 eV on average, and was about as often too wide as too narrow.", "r²SCAN+U can choose the wrong magnetic order, or give one to a crystal that really has none."], "caution": "Some of these results are doubtful; see the notes after them.", "values": {"formation_energy_eV_per_atom": -2.16, "energy_above_hull_meV_per_atom": 30, "band_gap_eV": 1.46, "gap_is_direct": false, "least_direct_gap_eV": 1.56, "density_g_per_cm3": 4.04, "volume_Å3_per_atom": 8.66, "magnetic_order": "antiferromagnetic", "kind_of_order_is_decided_in_this_method": true, "net_moment_μB_per_formula_unit": 0.0, "dimensions_of_bonding": 3, "is_polar": false, "nearest_neighbours_Å": {"Mn–O": 1.9, "Li–O": 2.01}, "neighbours": {"Li1": "6 O (2 at 2.06, 2 at 2.10 and 2 at 2.38 Å) [LiO₆ octahedron, uneven bonds, angles 84 to 96°]", "Li2 and Li4": "6 O at 2.01 to 2.22 Å [LiO₆ octahedron, uneven bonds, angles 80 to 99°]", "Li3": "6 O (5 at 2.03 to 2.10 and 1 at 2.47 Å) [LiO₆ octahedron, uneven bonds, angles 82 to 96°]", "Mn1": "6 O at 1.90 to 2.22 Å [MnO₆ octahedron, uneven bonds, angles 81 to 100°]", "Mn2": "6 O at 1.90 to 1.94 Å [MnO₆ octahedron, angles 85 to 94°]", "O1 and O3": "2 Mn at 1.90 to 1.94 Å and 4 Li (3 at 2.01 to 2.07 and 1 at 2.38 to 2.47 Å)", "O2": "3 Mn (1 at 1.92, 1 at 1.97 and 1 at 2.22 Å) and 3 Li (1 at 2.06 and 2 at 2.10 Å)", "O4": "2 Mn at 1.90 and 1.91 Å and 4 Li (3 at 2.10 and 1 at 2.21 Å)", "O5": "3 Mn (1 at 1.90, 1 at 1.96 and 1 at 2.18 Å) and 3 Li (1 at 2.04, 1 at 2.06 and 1 at 2.22 Å)"}, "shortest_distances_of_other_pairs_Å": {"Li–Li": 2.76, "Li–Mn": 2.8, "Mn–Mn": 2.81}, "lowest_mixture_of_other_formulas": [{"formula": "Li2MnO3", "space_group": "C2/m", "share_of_atoms": 0.6, "formation_energy_eV_per_atom": -2.198}, {"formula": "LiMnO2", "space_group": "P2_1/c", "share_of_atoms": 0.4, "formation_energy_eV_per_atom": -2.177, "structure_is_by_analogy": true}], "energy_above_that_mixture_meV_per_atom": 30}, "structure": {"cell": {"a": 5.184, "b": 5.858, "c": 6.398, "alpha": 104.52, "beta": 95.29, "gamma": 110.15}, "sites": [["Li", "1a", 0, 0, 0], ["Li", "1c", 0, 0.5, 0], ["Li", "2i", 0.214, 0.3952, 0.4016], ["Li", "2i", 0.3883, 0.7941, 0.8104], ["Mn", "2i", 0.1985, 0.8951, 0.3988], ["Mn", "2i", 0.4008, 0.2998, 0.8017], ["O", "2i", 0.1182, 0.4179, 0.7047], ["O", "2i", 0.1222, 0.9598, 0.7003], ["O", "2i", 0.3251, 0.8373, 0.1261], ["O", "2i", 0.3267, 0.36, 0.092], ["O", "2i", 0.4792, 0.2438, 0.5123]], "relaxed_in": "r²SCAN+U (U = 1.7 eV on Mn)", "before_relaxation": {"source": "a calculated one from the Alexandria database", "space_group": "P-1", "cell": {"a": 5.263, "b": 5.952, "c": 6.516, "alpha": 104.38, "beta": 95.48, "gamma": 109.93}, "sites": [["Li", "1a", 0, 0, 0], ["Li", "1c", 0, 0.5, 0], ["Li", "2i", 0.2137, 0.3955, 0.4019], ["Li", "2i", 0.3881, 0.7949, 0.81], ["Mn", "2i", 0.198, 0.8945, 0.3975], ["Mn", "2i", 0.401, 0.3002, 0.8021], ["O", "2i", 0.1168, 0.4191, 0.7041], ["O", "2i", 0.1204, 0.9604, 0.6991], ["O", "2i", 0.3237, 0.8382, 0.1253], ["O", "2i", 0.327, 0.3596, 0.0922], ["O", "2i", 0.4806, 0.2425, 0.5127]]}}, "notes_on_the_results": {"notes": ["Through its 6 O, each Li shares edges with 6 to 8 Li and 4 to 6 Mn, and corners with 0 to 6 Li (Li–O–Li 165 to 175°) and 0 to 6 Mn. Through its 6 O, Mn1 shares edges with 7 Li and 5 Mn, and corners with 6 Li. Through its 6 O, Mn2 shares edges with 8 Li and 4 Mn, and corners with 6 Li.", "The LiMnO₂ in the mixture lies 10 meV per atom below a measured form, which is in space group Pmmn (COD 4001898).", "Another structure of this formula, one from the Materials Project in space group C2/m, lies 2 meV per atom above the crystal, which counts as a tie, and has nearly the same volume.", "Occupations of the d shells' natural orbitals, out of 1 for each spin, with U = 1.7 eV on Mn: Mn1, majority 1.00, 0.99 × 2, 0.98, 0.46 and minority 0.26, 0.16, 0.10, 0.07 × 2; Mn2, majority 1.00, 0.99 × 2, 0.51, 0.48 and minority 0.33, 0.32, 0.13 × 3.", "The electrons with a U may settle in several states, and this is the lowest that a search found in this cell."]}, "run_times": {"relaxation_and_ground_state": ["The learned potential PET-OMat, first guess at the structure, which DFT may not use (20 atoms): 11 s on 4 vCPUs (AMD EPYC).", "r²SCAN+U single point, 38 runs (spin-polarised): from 5 s (20 atoms, 48 k-points, light settings) to 68 s (20 atoms, 245 k-points) on 16 vCPUs, summing to 8.2 min.", "r²SCAN+U single point, 7 runs (20 atoms, 36 k-points, spin-polarised, light settings): 14 to 30 s each on 4 vCPUs (Intel Xeon), summing to 2.6 min.", "r²SCAN+U search for the lowest filling of the orbitals, 2 runs (spin-polarised, light settings): 39 s (40 atoms, 9 k-points) and 72 s (20 atoms, 18 k-points) on 4 vCPUs (Intel Xeon).", "r²SCAN+U relaxation, 2 runs (spin-polarised): 50 s (20 atoms, 60 k-points, 8 steps) and 56 s (40 atoms, 30 k-points, 6 steps) on 16 vCPUs (Intel Xeon).", "r²SCAN+U single point with band energies, 3 runs (40 atoms, 126 k-points, spin-polarised): from 69 s (bands at 45 k-points) to 1.8 min (bands at 135 k-points) on 16 vCPUs (Intel Xeon), summing to 4.3 min.", "Together these used 4.1 vCPU-hours."]}}